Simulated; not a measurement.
{"formula": "RbTlNpBr6", "space_group": "P-31c", "property": "magnetic ground state among collinear orders", "method": {"name": "r²SCAN+U (U = 1 eV on Np)", "program": "dft", "known_error": "Our tests don't give its error for the magnetic order of a compound of Np or Pu, and it can choose the wrong order, or give one to a crystal that really has none."}, "notes": ["The moments are spins alone, and a site's is that within a sphere whose radius is about 0.4 of its atom's shortest bond.", "The values with spin–orbit coupling rest on a further run, with no atom moved and the spins started along c. All the others leave it out. A small change in an actinide's spin doesn't show that the coupling matters little.", "The moments on neptunium are the spins alone, without the orbital moment, which opposes the spin and is usually as large or larger. The real moments on neptunium, and their order, may be quite different, or they may vanish."], "caution": "Some of these results are doubtful; see the notes after them.", "values": {"magnetic_order": "ferromagnetic", "kind_of_order_is_decided_in_this_method": false, "net_moment_μB_per_formula_unit": 3.0, "magnetisation_T": 0.094, "site_moments_μB": {"Np": 2.99}, "with_spin_orbit": {"sizes_of_spin_moments_μB": {"Np": 2.84}, "net_spin_moment_μB_per_formula_unit": 2.88}, "without_it_on_the_same_k_points": {"sizes_of_spin_moments_μB": {"Np": 2.99}, "net_spin_moment_μB_per_formula_unit": 3.0}, "list_of_orders": [{"order": "spins opposed in 1/3 of the Np–Np pairs at 7.89 Å", "energy_meV_per_magnetic_atom": -0.2}, {"order": "spins opposed in all of the Np–Np pairs at 7.89 Å", "energy_meV_per_magnetic_atom": 0.0}, {"order": "parallel spins", "energy_meV_per_magnetic_atom": 0}, {"order": "spins opposed in half of the Np–Np pairs at 7.89 Å", "energy_meV_per_magnetic_atom": 0.0}]}, "structure": {"cell": {"a": 8.243, "c": 12.578}, "sites": [["Rb", "2c", "1/3", "2/3", 0.25], ["Tl", "2b", 0, 0, 0], ["Np", "2d", "2/3", "1/3", 0.25], ["Br", "12i", 0.061, 0.3875, 0.6231]], "relaxed_in": "r²SCAN+U (U = 1 eV on Np)", "starting_structure": "a calculated one from the Alexandria database"}, "ground_state": {"method": "r²SCAN+U", "program": "dft", "energy_above_hull_meV_per_atom": 38}, "notes_on_the_results": {"notes": ["By their coarse meshes of k-points, the list's energies can be several meV off.", "The magnetic order is undecided, since the lowest states are too close to rank with confidence. One of them has opposed spins and no net moment, and the values are for another. The spins lie 7.9 Å or more apart and hardly couple, so they would be paramagnetic at all but the lowest temperatures.", "This is the lowest state found from six collinear starts. The list's distances and energies, per Np, are from rougher runs with fewer k-points, on the structure relaxed from parallel spins. The differences below zero are too small for those runs to tell, and the lowest had no final run. The gap depends on the order: in r²SCAN+U and on the same k-points, another state, with opposed spins and no net moment, has a gap that is 0.05 eV wider. The list leaves out further states, from +0.1 up.", "The electrons with a U may settle in several states, and this is the lowest that a search found in this cell."]}}